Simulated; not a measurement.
{"step": "Rh(Me-amd)* + O* → Rh* + CH3NC(CH3)(O)NCH3*", "abbreviations": {"Me-amd": "N,N'-dimethylacetamidinate, C4H9N2"}, "face": "Rh(111)", "about": "Part of a network of reactions for the thermal atomic layer deposition of Rh on itself. The slab was cut from the crystal at rev-vdW-DF2's lattice (a = 3.811 Å), and is 6.6 Å thick, with its lowest 50% of atoms held. In rev-vdW-DF2's tests of this slab with Cl, CO and an adatom, a finer k-mesh than the energies' moved an energy of adsorption by up to 0.01 eV (0.6%), a wider cell (where the site was the same) by 0.04 eV (2.1%), and more held layers by 0.06 eV (3.0%), where the percentages are of those energies' mean size. The clean slab has no moment in rev-vdW-DF2, but r²SCAN+rVV10 has a magnetic state that is 3 meV an atom lower, which isn't used.", "method": "Plane-wave PAW DFT in our DFT code. rev-vdW-DF2 made the structures and vibrations, from starts that learned potentials proposed, and r²SCAN+rVV10, optB88-vdW and RPBE are single points on those structures. optB88-vdW is close kin to rev-vdW-DF2, so their agreement shows little, and RPBE has no dispersion, so it binds large fragments too weakly. A star marks what is adsorbed. Each fragment is alone in its cell on a clean face, where a film that grows is crowded and rough. Energies are electronic, with no zero-point energy unless they say so. The slab is Rh64, with its lowest 32 atoms held, in a cell of 1.01 nm² by 25 Å, with a dipole correction. Its k-mesh is 2×2 shifted for structures and 3×3 shifted for energies, which are extrapolated from a Gaussian smearing of 0.2 eV. Each energy had a search for lower electronic states. rev-vdW-DF2's also tested for a magnet, and the other methods have spin only where it found one. Wavenumbers are with the slab held still, so by the reduced mass the stretch of a bond to one of its atoms is too low, by up to about half where that atom is much the lighter. Reactants and products are each at their lowest found, and apart, from runs that aren't among those timed here. Atoms count as bonded within 1.22 times the sum of their covalent radii plus 0.1 Å, and hollows of different stacking aren't told apart.", "search": "The learned potential PET-MAD began 64 scans, and refined the lowest. Another learned potential climbed from 32 copies of the lowest tops. DFT tried 2 of the lowest paths, and a lower one may exist. Moves between sites and conformers are taken to be faster than the step. One calculator jumped between all these structures, which is the likely cause of any warning on its trajectory's energy.", "known_errors": ["Against 15 barriers of small molecules on Ru, Rh, Ir and NiAl, derived from measurements (three are those of functionals that match molecular beams, one of them RPBE), the mean absolute error was 0.41 eV (46% of the mean size) in rev-vdW-DF2, 0.50 (55%) in r²SCAN+rVV10, 0.35 (39%) in optB88-vdW and 0.16 (18%) in RPBE. On average rev-vdW-DF2 put the 7 from the gas 0.56 eV (77%) too low, the 5 splittings on the surface 0.29 eV (31%) too low and the 3 recombinations 0.28 eV (22%) too high. In rev-vdW-DF2, 29 differences between them of over 0.2 eV (0.87 on average) were 58% off, and 86% had the right sign. So rev-vdW-DF2 missed our pass mark (0.2 eV and 25%, with differences under 50% off and 85% right in sign). RPBE met it. Trends between faces are barely tested. No measured case had a halogen, a precursor or a large ligand, or was on Mo or a silicide.", "In all 26 whole reactions that were checked against tabulated enthalpies (of metal halides, carbonyls and RuO₄), all four methods put the way from the gaseous precursor to the film too far uphill, by a mean 1.6 to 1.9 eV a molecule (47% to 57% of the mean size). Their spread doesn't show this error, and how it's shared among the steps is unknown.", "A random 162 steps were searched again on PET-MAD alone, about three times as hard and from another seed. In rev-vdW-DF2 its top was over 0.1 eV lower (about 14% of a typical barrier) in 24, and that much higher in 11. Only 10 of the lower ones were converged saddles that lead to the products, and those were at most 0.5 eV lower.", "As a test of the program alone, VASP made r²SCAN+rVV10 single points on the same structures for 1099 steps of smaller fragments without spin. Its barriers differed from our DFT code's by a mean 0.004 eV (0.6% of their mean size), and by at most 0.03."], "outcome": "The top is a saddle that was converged on DFT's forces, with a negative curvature along its mode. DFT relaxations from its two sides gave the structures before and after it. Those could stop at 0.05 eV/Å, so either may be a shelf and no true minimum. It's the highest point of a path of several stages, not all of which DFT followed.", "top_above_the_reactants_eV": {"rev-vdW-DF2": 0.76, "r²SCAN+rVV10": 0.8, "optB88-vdW": 0.84, "RPBE": 1.01, "range": "0.25 eV, 29% of their mean size (0.08 eV without RPBE)"}, "reaction_energy_eV": {"rev-vdW-DF2": 1.02, "r²SCAN+rVV10": 1.05, "optB88-vdW": 1.09, "RPBE": 1.17, "range": "0.15 eV, 14% of their mean size (0.07 eV without RPBE)", "signs": "agree"}, "rates": {"about": "By transition-state theory, at kT/h over the highest in free energy of the top and the two sides, with no tunnelling, diffusion or count of equivalent paths. Where two fragments meet, a constant is per site, and is to be multiplied by both coverages. The adsorbate's atoms vibrate harmonically on a rigid slab, with imaginary modes and those under 50 cm⁻¹ raised to that, which understates the entropy of what is loosely bound.", "°C": [200, 300, 400], "forward": {"rev-vdW-DF2_zero_point_change_to_the_top_eV": -0.03, "rev-vdW-DF2_prefactor_over_the_top_at_300_°C_per_s": "3.1e+11", "log10_rate_constant_per_s": {"rev-vdW-DF2": [1.1, 3.0, 4.4], "r²SCAN+rVV10": [0.7, 2.7, 4.1], "optB88-vdW": [0.3, 2.4, 3.8], "RPBE": [-0.5, 1.7, 3.2], "range": [1.6, 1.3, 1.2], "range_without_RPBE": [0.8, 0.6, 0.6]}}, "backward": "In every method its free energy only falls, so it's at the theory's ceiling of kT/h, about 1e13 per s."}, "in_rev-vdW-DF2": {"apart": {"Rh(Me-amd)*": "Rh to 4 Rh; N to 1 Rh (×2)", "O*": "O to 3 Rh", "Rh*": "Rh to 3 Rh", "CH3NC(CH3)(O)NCH3*": "N to 2 Rh (×2); O to 1 Rh"}, "along_the_path": {"before": {"eV_against_the_top_on_the_structures_mesh": -0.09, "parting_Rh1–N12_Å": 2.15, "forming_C7–O17_Å": 1.39, "bonded": "Rh to 3 Rh; H to 1 Rh; N to 2 Rh; N to 1 Rh"}, "top": {"eV_against_the_top_on_the_structures_mesh": 0.0, "parting_Rh1–N12_Å": 2.63, "forming_C7–O17_Å": 1.39, "bonded": "Rh to 3 Rh; H to 1 Rh; N to 2 Rh; N to 1 Rh"}, "after": {"eV_against_the_top_on_the_structures_mesh": -0.09, "parting_Rh1–N12_Å": 3.22, "forming_C7–O17_Å": 1.41, "bonded": "Rh to 3 Rh; H to 1 Rh; N to 2 Rh; N to 1 Rh"}}, "at_the_top": {"bonds_to_the_slab_Å": {"Rh1–Rh(s)": [2.43, 2.53, 2.55], "H3–Rh(s)": [1.97], "N6–Rh(s)": [2.08, 2.11], "N12–Rh(s)": [1.95]}, "own_bonds_Å": {"C2–N6": 1.48, "N6–C7": 1.52, "C7–C8": 1.53, "C7–N12": 1.48, "N12–C13": 1.46, "Rh1–O17": 2.0, "C7–O17": 1.39}, "bader_charge_e": -0.45, "bader_charges_e": {"Rh1": 0.33, "C2": 0.28, "N6": -0.85, "C7": 1.05, "C8": 0.02, "N12": -0.87, "C13": 0.31, "O17": -0.95}, "work_function_eV": {"clean": 5.43, "with_it": 4.59}, "d_band_centre_of_the_bonded_atoms_when_clean_eV": -1.77, "largest_move_of_a_slab_atom_Å": 0.18, "wavenumbers_cm-1": "104i 82 96 109 154 167 170 191 210 238 246 285 300 324 369 387 421 466 521 594 667 756 823 852 977 1036 1043 1048 1066 1079 1101 1107 1157 1319 1341 1364 1379 1387 1408 1423 1440 1458 2628 2822 2907 2939 2954 2975 3006 3035 3050", "structure_Å": "Rh1 0.00 0.00 1.96; C2 -2.92 -2.44 2.52; H3 -2.60 -3.34 1.92; H4 -2.22 -2.42 3.37; H5 -3.95 -2.63 2.86; N6 -2.83 -1.17 1.76; C7 -2.56 -0.06 2.76; C8 -3.72 0.06 3.75; H9 -3.83 -0.86 4.33; H10 -4.66 0.25 3.20; H11 -3.53 0.88 4.45; N12 -2.35 1.19 1.99; C13 -2.17 2.37 2.83; H14 -1.53 3.10 2.30; H15 -1.68 2.11 3.78; H16 -3.14 2.86 3.03; O17 -1.36 -0.34 3.40; Rh(s) -1.46 -1.08 0.17; Rh(s) 1.30 -1.05 0.06; Rh(s) -0.03 1.40 -0.02; Rh(s) -2.77 -3.43 -0.04; Rh(s) -4.11 -1.01 0.13; Rh(s) -2.78 1.37 0.09"}}, "notes": ["In rev-vdW-DF2, r²SCAN+rVV10, optB88-vdW, RPBE the top lies below the reactants or the products, so the barrier is only the rise to the higher of those."], "run_times": ["a search for a fragment's poses with the learned potential PET-MAD (80 atoms): 694 s on 16 vCPUs (AMD EPYC).", "a search for a step's saddles with the learned potential PET-MAD (81 atoms): 6,006 s on 16 vCPUs (Intel Xeon).", "rev-vdW-DF2 search for a saddle and its ends in our DFT code, with the learned potential PET-MAD choosing the steps (81 atoms): 975 s on 16 vCPUs (AMD EPYC).", "rev-vdW-DF2 relaxation of a slab in our DFT code (64 atoms): 27 s on 16 vCPUs (AMD EPYC).", "rev-vdW-DF2 single point on a slab in our DFT code, with a search for lower electronic states, 3 runs (64 to 81 atoms): 18 to 292 s each on 16 vCPUs (AMD EPYC).", "r²SCAN+rVV10 single point on a slab in our DFT code, with a search for lower electronic states, 2 runs (64 to 81 atoms): 101 to 243 s each on 16 vCPUs (AMD EPYC, Intel Xeon).", "optB88-vdW single point on a slab in our DFT code, with a search for lower electronic states, 2 runs (64 to 81 atoms): 40 to 163 s each on 16 vCPUs (AMD EPYC, Intel Xeon).", "RPBE single point on a slab in our DFT code, with a search for lower electronic states, 2 runs (64 to 81 atoms): 29 to 59 s each on 16 vCPUs (AMD EPYC).", "searches for saddles and their ends with a learned potential, and not DFT (81 atoms): 26 s on one shared H100.", "rev-vdW-DF2 force constants of an adsorbate by finite differences in our DFT code, 3 runs (81 atoms): 416 to 1,638 s each on 16 vCPUs (AMD EPYC, Intel Xeon)."]}